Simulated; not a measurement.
{"formula": "Hg3MnTe4", "space_group": "P-43m", "property": "effective masses", "method": {"name": "r²SCAN+rVV10 without spin–orbit coupling or phonons, as the bare bands' conductivity masses, averaged over each edge's carriers at 300 K", "program": "The DFT code and BoltzTraP2 26.3.1", "known_error": "We have no test on magnets, whose masses depend strongly on the functional."}, "notes": ["The distance to the next band is the least at one k-point, among the states within 0.1 eV of the edge.", "The masses are averaged over magnetic domains.", "Spin–orbit coupling splits a degenerate valence top, and in our tests on nine cubic crystals made the holes' density-of-states mass 1.8 times lighter.", "The moments are held in their order, which a real crystal may have lost at 300 K. Another order, even of nearly the same energy, can halve or double a heavy mass.", "The remaining notes are on the crystal's structure and ground state.", "The ground state's band edges weren't searched for again with spin–orbit coupling, so its gap with that may be too wide. The ground state's two gaps alone don't show whether spin–orbit coupling has inverted the bands.", "Without a U, the gap in r²SCAN+rVV10 of a compound with moments on an open d shell can be several times too narrow.", "With spin–orbit coupling a gap in r²SCAN+rVV10 is usually too narrow, unless the bands are inverted, so it needn't be nearer the real one than the gap without.", "r²SCAN+rVV10 can choose the wrong magnetic order, or give one to a crystal that really has none."], "caution": "Some of these results are doubtful; see the notes after them.", "structure": {"cell": {"a": 6.463}, "sites": [["Hg", "3c", 0, 0.5, 0.5], ["Mn", "1a", 0, 0, 0], ["Te", "4e", 0.2432, 0.2432, 0.2432]], "relaxed_in": "r²SCAN+rVV10", "starting_structure": "a calculated one, made by putting other elements into a structure from the Materials Project or the Crystallography Open Database and relaxing it with the learned potential PET-OMat"}, "values": {"electron_mass_mₑ": 0.064, "electron_density_of_states_mass_mₑ": 0.056, "effective_density_of_conduction_states_at_300_K_per_cm3": 3.3e+17, "distance_to_the_next_conduction_band_of_its_spin_eV": 0.75, "hole_mass_mₑ": 0.66, "hole_density_of_states_mass_mₑ": 1.6, "effective_density_of_valence_states_at_300_K_per_cm3": 5.1e+19, "distance_to_the_next_valence_band_of_its_spin_eV": 0.0}, "ground_state": {"method": "r²SCAN+rVV10", "program": "dft", "energy_above_hull_meV_per_atom": 13, "magnetic_order": "antiferromagnetic"}, "notes_on_the_results": {"notes": ["Spin–orbit coupling, which is left out, takes much of r²SCAN+rVV10's gap, so the real masses may be far from these, and even several times lighter.", "Two bands of one spin meet at the valence top, to within 5 meV.", "The gap of these bands, 0.35 eV, is well under HSE06's, 0.80, so a light band's mass is probably too light.", "The real crystal may be a metal, without these band edges.", "The magnetic cell is twice as large as the crystal's primitive cell. That folds the bands, so the next band can be the same one, brought from another wavevector."]}, "run_times": {"this_property": ["r²SCAN+rVV10 single point with band energies, 7 runs (16 atoms, 216 k-points, spin-polarised): from 28 s (bands at 1 k-point) to 4.0 min (bands at 320 k-points) on 16 vCPUs, summing to 14 min.", "BoltzTraP2, band interpolation and Boltzmann transport (16 atoms, 8 bands, 500 irreducible k-points): 8 s on 4 vCPUs (AMD EPYC).", "Together these used 3.8 vCPU-hours."]}}